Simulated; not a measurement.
{"formula": "FrLiF2", "space_group": "C2/c", "property": "refractive index and optical absorption", "method": {"name": "r²SCAN with spin–orbit coupling, by independent particles, with the shift that would give HSE06's gap without the coupling, and without excitons, local fields or phonons", "program": "dft", "known_error": "In our tests it missed 15 measured gaps of compounds of Tl, Pb or Bi by 0.4 eV on average, mostly too low, and eight refractive indices were 4% too high."}, "notes": ["Each transition is smeared by 0.1 eV, which limits how well an onset is placed.", "The onsets rest on HSE06's gap, which is too narrow in such halides, and leave out excitons, which lower a real edge and so take back part of that error. In our tests on five, that gap lay from 1.5 eV under the measured edge of absorption to 0.3 above it.", "The remaining notes are on the crystal's structure and ground state.", "Nearly all the compounds of Fr from which the hull is built are copies of like elements' compounds, so a missing competing phase is likelier than usual.", "The gap of a halide in r²SCAN is typically 25 to 35% too narrow, by our tests.", "With spin–orbit coupling a gap in r²SCAN is usually too narrow, so it needn't be nearer the real one than the gap without."], "values": {"refractive_index_at_long_wavelengths": 1.55, "electronic_permittivity": 2.39, "refractive_index_at_589_nm": 1.56, "refractive_index_at_589_nm_by_polarisation": {"at 5° from c": 1.55, "nearly perpendicular to the bc plane": 1.56, "along b": 1.56}, "birefringence_at_long_wavelengths": 0.014, "birefringence_at_589_nm": 0.015, "abbe_number": 73, "onset_of_direct_absorption_at_1_per_μm_eV": 7.55, "onset_above_band_gap_eV": 0.06, "onset_of_direct_absorption_at_10_per_μm_eV": 8.51, "direct_absorption_at_589_nm_per_μm": 0, "efficiency_of_an_ideal_solar_cell_0.5_μm_thick_by_direct_absorption_percent": 0.0}, "structure": {"cell": {"a": 6.103, "b": 11.933, "c": 8.248, "beta": 91.46}, "sites": [["Fr", "8f", 0.2455, 0.093, 0.4301], ["Li", "8f", 0.2487, 0.2031, 0.8616], ["F", "4e", 0, 0.3269, 0.25], ["F", "4e", 0, 0.8448, 0.25], ["F", "8f", 0.2401, 0.3551, 0.928]], "relaxed_in": "r²SCAN", "starting_structure": "a guess, made by putting other elements into another crystal's structure, with its cell estimated from like compounds, by learned potentials and a fit to DFT's volumes"}, "ground_state": {"method": "r²SCAN", "program": "dft", "energy_above_hull_meV_per_atom": 0, "magnetic_order": "none"}, "notes_on_the_results": {"notes": ["Every transition is moved up by 1.08 eV, which without the coupling would make the least direct gap 7.67 eV, as in HSE06. The coupling narrows r²SCAN's least direct gap by 0.18 eV, to 6.40 eV, which the shift makes 7.49 eV. It narrows r²SCAN's band gap by 0.14 eV, and the same change turns the 7.63 eV in HSE06 into 7.49 eV.", "Some polarisation reaches 1 per μm at 7.50 eV, and at 7.68 eV all of them do, a spread of 0.18 eV. The first polarisation lies at 5° from c and the last along b, 90° apart.", "Up to 14 eV, the mean ε₂, smoothed by 0.1 eV, has a peak of 4.0 at 13.0 eV.", "Without the coupling, by the same functional and shift, absorption would reach 1 per μm at 7.72 eV, which is 0.09 eV above its band gap of 7.63 eV; the spread between polarisations would be 0.19 eV; the index at 589 nm would be 1.55; the Abbe number would be 77.6; a film's efficiency would be 0.0%.", "HSE06's own gap with the coupling is 7.36 eV, where this spectrum takes 7.49."]}, "run_times": {"this_property": ["r²SCAN single point (16 atoms, 45 k-points): 35 s on 4 vCPUs (Intel Xeon).", "HSE06 single point with band energies (16 atoms, 3×3×3 k-mesh, bands at 8 k-points): 28 s on 16 vCPUs (Intel Xeon).", "r²SCAN+SOC single point with band energies (16 atoms, 45 k-points, with a search for the band edges over many further k-points): 5.6 min on 16 vCPUs (Intel Xeon).", "r²SCAN+SOC single point with independent-particle optics (16 atoms, 45 k-points, 1,215-point k-mesh for the optics, 136 empty bands): 46 min on 32 vCPUs (Intel Xeon).", "r²SCAN single point with independent-particle optics (16 atoms, 45 k-points, 1,215-point k-mesh for the optics, 68 empty bands): 3.9 min on 16 vCPUs (Intel Xeon).", "r²SCAN single point with independent-particle optics (16 atoms, 60 k-points, 68 empty bands, k·p interpolation between the k-points): 10 min on 4 vCPUs (Intel Xeon).", "Together these used 28 vCPU-hours."]}}